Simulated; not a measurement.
{"formula": "Cs2Fe(CO3)2", "space_group": "C2/m", "property": "electric field gradients and quadrupole couplings", "method": {"name": "r²SCAN+U (U = 2.5 eV on Fe)", "program": "dft", "known_error": "In our tests on 74 crystals, none a known magnet or with a U, 83 quadrupole couplings lay typically 10% from the measured ones, but small ones can be far off, and in four salts with nearly degenerate d orbitals Fe's Mössbauer splittings were mostly 1.6 to 3 times too large."}, "notes": ["The gradients are for atoms at rest. Vzz is the tensor's principal value of largest size. A coupling is the size of eQVzz/h, for the isotope's tabulated quadrupole moment Q (Stone, IAEA, INDC(NDS)-0833, 2021). A site's number counts its element's sites in the structure's order.", "The gradients are those of the magnetic state, whose order, uneven filling of the orbitals or slight distortion can give a site a gradient or an asymmetry that the structure's symmetry forbids. Where it makes a site's atoms differ, the largest is given. An NQR line leaves out the hyperfine field of that order, which would split it.", "The remaining notes are on the crystal's structure and ground state.", "In our tests on oxides, the gap in r²SCAN with a U missed measured ones by 0.5 eV on average, and was about as often too wide as too narrow.", "r²SCAN+U can choose the wrong magnetic order, or give one to a crystal that really has none.", "With a U, an order of the d orbitals can distort a crystal far more than it really does."], "caution": "Some of these results are doubtful; see the notes after them.", "values": {"sites": {"Cs": {"Vzz_1e21_V_per_m2": 6.95, "asymmetry": 0.23, "isotope": "133Cs", "quadrupole_coupling_size_MHz": 0.576, "highest_NQR_line_MHz": 0.123}, "Fe": {"Vzz_1e21_V_per_m2": -15.4, "asymmetry": 0.86}, "C": {"Vzz_1e21_V_per_m2": 2.79, "asymmetry": 0.1}, "O1": {"Vzz_1e21_V_per_m2": 13.4, "asymmetry": 0.99, "isotope": "17O", "quadrupole_coupling_size_MHz": 8.29, "highest_NQR_line_MHz": 2.2}, "O2": {"Vzz_1e21_V_per_m2": -13.6, "asymmetry": 0.91, "Vzz_axis": "at 90° to its shortest bond (to C)", "isotope": "17O", "quadrupole_coupling_size_MHz": 8.4, "highest_NQR_line_MHz": 2.25}}}, "structure": {"cell": {"a": 9.209, "b": 5.428, "c": 7.545, "beta": 115.13}, "sites": [["Cs", "4i", 0.2207, 0, 0.6478], ["Fe", "2a", 0, 0, 0], ["C", "4i", 0.3812, 0, 0.169], ["O", "4i", 0.2453, 0, 0.1838], ["O", "8j", 0.0498, 0.2936, 0.8303]], "relaxed_in": "r²SCAN+U (U = 2.5 eV on Fe)", "starting_structure": "a calculated one from the Open Quantum Materials Database"}, "ground_state": {"method": "r²SCAN+U", "program": "dft", "energy_above_hull_meV_per_atom": 47, "magnetic_order": "antiferromagnetic"}, "notes_on_the_results": {"notes": ["By Löwdin's projections, O1's p orbital along the axis of Vzz holds 1.43 electrons, and the two across it 1.74 each on average; O2's p orbital along the axis of Vzz holds 1.82 electrons, and the two across it 1.54 each on average. These counts move charge from anions to cations, so they compare only between sites with like neighbours, and to about 0.03 electron. In our tests such counts followed large changes of a gradient, but not always those of about 10%.", "Where the asymmetry is near 1, Vzz's sign and axis say little.", "The remaining notes are on the crystal's structure and ground state.", "The crystal's relaxation began in space group R-3m with 11 atoms in the primitive cell, and didn't keep that symmetry.", "The electrons with a U may settle in several states, and this is the lowest that a search found in this cell."]}, "run_times": {"this_property": ["r²SCAN+U single point with electric field gradients (22 atoms, 120 k-points, spin-polarised): 60 s on 16 vCPUs (Intel Xeon).", "r²SCAN+U single point (22 atoms, 120 k-points, spin-polarised): 96 s on 16 vCPUs (Intel Xeon).", "Together these used 42 vCPU-minutes."]}}